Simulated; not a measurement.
{"formula": "La3Pd2CuIn3", "space_group": "P-62m", "property": "orbital make-up of the electronic states", "method": {"name": "r²SCAN, with Löwdin's projections of the states", "program": "our DFT code", "known_error": "In our tests on 61 crystals, our DFT code and VASP agreed within 0.05 eV on a centre and 1 point on a share nine times in ten, but another choice of orbitals often changes a share by 10 to 60% of itself, and typically moves a centre by 0.1 eV, or by 0.3 for an early metal's d and 0.7 for a metal's p."}, "notes": ["Our DFT code projects the states on free atoms' orbitals, made orthogonal by Löwdin's method, and our own script averages over energy, so counts and shares are approximate.", "A shell's centre is the mean energy of the middle 80% of its filled states, over all its element's atoms, and its marks are the means around their 10% and 90% points. Its count includes its share of the bonds, so a formally empty shell has one too.", "Energies are from the Fermi level, and states are counted down to −12 eV, or −17 for La 5d, In 5s and In 5p. A shell may have gaps between its marks, so its centre is a mean and needn't be a level. Weight in a distant band can pull a mark far out, and the centre too.", "Densities of states are of both spins, and are converged to about 5%, except beside narrow peaks and in dips. Those at the Fermi level are averaged over about 0.1 eV, so beside a steep edge they take in its tail.", "The rest of the states lies in shells that aren't named, such as most elements' outer s, or in no orbital, as between the atoms. Most metals' empty p shells aren't projected on, so their neighbours' counts and shares take in part of that weight.", "The d shell of La is wide enough to take in part of the neighbours' states, so its weight in the filled states and at the Fermi level can be too high.", "The f shell of La is empty in the free atom, so its count is mixed in from other states, and its weight in the filled states and at the Fermi level depends much on the projection.", "These states are calculated without spin–orbit coupling, which would split In 5p."], "structure": {"cell": {"a": 7.696, "c": 4.19}, "sites": [["La", "3f", 0.416, 0, 0], ["Pd", "2d", "1/3", "2/3", 0.5], ["Cu", "1a", 0, 0, 0], ["In", "3g", 0.7623, 0, 0.5]], "relaxed_in": "r²SCAN", "starting_structure": "a calculated one from the Open Quantum Materials Database"}, "values": {"filled_shells": {"La 5d": {"electrons_per_atom": 2.1, "centre_eV": -2.16, "lower_mark_eV": -5.1, "upper_mark_eV": -0.3}, "La 4f": {"electrons_per_atom": 0.2, "centre_eV": -1.63, "lower_mark_eV": -3.7, "upper_mark_eV": -0.1}, "Pd 4d": {"electrons_per_atom": 9.2, "centre_eV": -3.24, "lower_mark_eV": -3.7, "upper_mark_eV": -2.5}, "Cu 3d": {"electrons_per_atom": 9.7, "centre_eV": -3.09, "lower_mark_eV": -3.5, "upper_mark_eV": -2.6}, "In 5s": {"electrons_per_atom": 1.2, "centre_eV": -5.45, "lower_mark_eV": -7.6, "upper_mark_eV": -1.9}, "In 5p": {"electrons_per_atom": 2.2, "centre_eV": -2.07, "lower_mark_eV": -5.2, "upper_mark_eV": -0.3}}, "states_at_the_fermi_level_per_eV_per_atom": 0.62, "mean_states_per_eV_per_atom_in_ranges_from_the_fermi_level": {"−1.5 to 0 eV": 0.57, "−0.3 to 0 eV": 0.73, "0 to 0.3 eV": 0.49, "0 to 1.5 eV": 0.6}, "shares_at_the_fermi_level_percent": {"La 5d": 43, "In 5p": 35, "La 4f": 6, "Pd 4d": 5, "In 5s": 2, "Cu 3d": 2, "the rest": 8}, "states_at_the_fermi_level_per_eV_per_atom_of_its_element": {"La 5d": 0.8, "La 4f": 0.11, "Pd 4d": 0.14, "Cu 3d": 0.089, "In 5s": 0.038, "In 5p": 0.65}}, "ground_state": {"method": "r²SCAN", "program": "our DFT code", "energy_above_hull_meV_per_atom": 0, "magnetic_order": "none"}, "notes_on_the_results": {"notes": ["Within 1.5 eV of the Fermi level the density of states, per eV and atom and averaged over about 0.1 eV, is highest (0.88) at +1.10 eV. Within 1.5 eV of the Fermi level it is lowest (0.17) at the lower end of that range."]}, "run_times": {"this_property": ["Our DFT code, r²SCAN single point with density of states (9 atoms, 324 k-points, 1,600-point k-mesh for the density of states): 35 s on 16 vCPUs (AMD EPYC)."]}}